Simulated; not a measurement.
{"formula": "K4CeAc3O8", "space_group": "R-3m", "property": "electric field gradients and quadrupole couplings", "method": {"name": "r²SCAN+U (U = 1 eV on Ce)", "program": "dft", "known_error": "In our tests on 74 crystals, none a known magnet or with a U, 83 quadrupole couplings lay typically 10% from the measured ones, but small ones can be far off, and in four salts with nearly degenerate d orbitals Fe's Mössbauer splittings were mostly 1.6 to 3 times too large."}, "notes": ["The gradients are for atoms at rest. Vzz is the tensor's principal value of largest size. A coupling is the size of eQVzz/h, for the isotope's tabulated quadrupole moment Q (Stone, IAEA, INDC(NDS)-0833, 2021). A site's number counts its element's sites in the structure's order.", "Spin–orbit coupling is left out, which can move the gradients at and beside Ce. In our tests it moved some heavy elements' by next to nothing, and Bi's in Bi₂Se₃ by over half.", "We haven't compared a gradient at Ac with measurement, so the known error doesn't cover it.", "The gradients are those of the magnetic state, whose order, uneven filling of the orbitals or slight distortion can give a site a gradient or an asymmetry that the structure's symmetry forbids. Where it makes a site's atoms differ, the largest is given. An NQR line leaves out the hyperfine field of that order, which would split it.", "The remaining notes are on the crystal's structure and ground state.", "In our tests on UO₂, CeO₂ and CeF₃, the gap in r²SCAN+U was about 1 to 3 eV too narrow (against the measured gaps in Chen and Kaltsoyannis, J. Phys. Chem. C 126, 11426, 2022; Lukens et al., Chemical Science, 2023; and Itoh et al., Journal of Luminescence, 2009).", "r²SCAN+U can choose the wrong magnetic order, or give one to a crystal that really has none."], "caution": "The crystal's structure or ground state is in some doubt; see the notes after the results.", "structure": {"cell": {"a": 7.613, "c": 18.759}, "sites": [["K", "3a", 0, 0, 0], ["K", "9e", 0.5, 0, 0], ["Ce", "3b", 0, 0, 0.5], ["Ac", "9d", 0.5, 0, 0.5], ["O", "6c", 0, 0, 0.2328], ["O", "18h", 0.1619, 0.8381, 0.5651]], "relaxed_in": "r²SCAN+U (U = 1 eV on Ce)", "starting_structure": "a calculated one from the Alexandria database"}, "values": {"sites": {"K1": {"Vzz_1e21_V_per_m2": -0.87, "asymmetry": 0.0, "Vzz_axis": "along c", "isotope": "39K", "quadrupole_coupling_size_MHz": 1.27, "highest_NQR_line_MHz": 0.634}, "K2": {"Vzz_1e21_V_per_m2": -1.7, "asymmetry": 0.39, "Vzz_axis": "at 43° to its shortest bond (to O)", "isotope": "39K", "quadrupole_coupling_size_MHz": 2.48, "highest_NQR_line_MHz": 1.27}, "Ce": {"Vzz_1e21_V_per_m2": null}, "Ac": {"Vzz_1e21_V_per_m2": 44.6, "asymmetry": 0.23}, "O1": {"Vzz_1e21_V_per_m2": 1.42, "asymmetry": 0.0, "isotope": "17O", "quadrupole_coupling_size_MHz": 0.878, "highest_NQR_line_MHz": 0.263}, "O2": {"Vzz_1e21_V_per_m2": 1.22, "asymmetry": 0.58, "isotope": "17O", "quadrupole_coupling_size_MHz": 0.753, "highest_NQR_line_MHz": 0.213}}}, "ground_state": {"method": "r²SCAN+U", "program": "dft", "energy_above_hull_meV_per_atom": 7, "magnetic_order": "ferromagnetic", "kind_of_order_is_decided_in_this_method": false}, "notes_on_the_results": {"notes": ["In 10²¹ V/m², Vzz comes out as +13.6 (asymmetry 0.00) at Ce. That isn't given as a value, since the f shell may be partly filled, and this calculation can't be relied on for which of its orbitals are filled.", "The remaining notes are on the crystal's structure and ground state.", "The magnetic order is undecided, since the lowest states are too close to rank with confidence. The spins lie 7.6 Å or more apart and hardly couple, so they would be paramagnetic at all but the lowest temperatures.", "The electrons with a U may settle in several states, and this is the lowest that a search found in this cell."]}, "run_times": {"this_property": ["r²SCAN+U single point with electric field gradients (16 atoms, 128 k-points, spin-polarised): 9 s on 16 vCPUs (AMD EPYC)."]}}